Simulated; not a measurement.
{"formula": "RbKS", "space_group": "Pnma", "property": "Bader charges", "method": {"name": "r²SCAN+rVV10, with Bader's analysis of the density", "program": "our DFT code", "known_error": "In our tests on over 100 crystals, our DFT code's and VASP's mean charges of an element differed by 0.01 e in the median, and by about 0.3 e at most, in perchlorates, where our DFT code's match a calculation with all the electrons."}, "notes": ["A Bader charge is not an oxidation state: in a salt it's usually smaller, and in an alloy it also counts how the atoms share the space.", "Our own script averages the atoms' charges, and gives any maximum of the density on a bond between two like atoms of a non-metal or metalloid to those atoms.", "The remaining notes are on the crystal's structure and ground state.", "The gap in r²SCAN+rVV10 is typically 20 to 30% too narrow, by our tests."], "caution": "The crystal's structure or ground state is in some doubt; see the notes after the results.", "structure": {"cell": {"a": 8.135, "b": 4.977, "c": 9.38}, "sites": [["Rb", "4c", 0.0209, 0.25, 0.1821], ["K", "4c", 0.1502, 0.25, 0.576], ["S", "4c", 0.2635, 0.25, 0.8923]], "relaxed_in": "r²SCAN+rVV10", "starting_structure": "a calculated one from the Materials Project"}, "values": {"mean_charges_e": {"Rb": 0.77, "K": 0.76, "S": -1.53}, "mean_basin_volumes_Å3": {"Rb": 30.1, "K": 21.7, "S": 43.1}}, "ground_state": {"method": "r²SCAN+rVV10", "program": "our DFT code", "energy_above_hull_meV_per_atom": 0, "magnetic_order": "none"}, "notes_on_the_results": {"notes": ["The remaining notes are on the crystal's structure and ground state.", "Learned potentials relaxed some other structures of this formula and put them higher, and DFT didn't calculate them, so one may still be lower."]}, "run_times": {"this_property": ["Our DFT code, r²SCAN+rVV10 single point with Bader charges (12 atoms, 108 k-points): 20 s on 4 vCPUs (AMD EPYC)."]}}